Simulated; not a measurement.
{"formula": "La2Cu", "space_group": "I4/mmm", "property": "magnetic ground state among collinear orders", "method": {"name": "r²SCAN", "program": "dft", "known_error": "On metals with no moment on V to Ni or in an f shell in our tests, it told rightly whether a magnet has a net moment or is an antiferromagnet in 4 of 7, gave moments to 7 of 18 that have no magnetic order, and made weak magnets' moments several times too large. Its competing phases and elements may have used any of our builds. Put on one zero, their energies agreed within 0.13 meV per atom in nine of ten, but about one magnetic run in fifty ended in another state."}, "notes": ["The moments are spins alone, and a site's is that within a sphere whose radius is about 0.4 of its atom's shortest bond.", "r²SCAN can give a metal moments that are too large, or that the real one lacks, and can choose the wrong order."], "caution": "Some of these results are doubtful; see the notes after them.", "values": {"magnetic_order": "ferromagnetic", "kind_of_order_is_decided_in_this_method": true, "net_moment_μB_per_formula_unit": 1.2, "magnetisation_T": 0.16, "site_moments_μB": {"La": 0.24}, "spin_polarisation_at_fermi_level_percent": -8, "list_of_orders": [{"order": "parallel spins", "energy_meV_per_magnetic_atom": 0}, {"order": "spins opposed in all of the La–La pairs at 3.46 Å and all at 6.29 Å", "energy_meV_per_magnetic_atom": 35}, {"order": "no moments", "energy_meV_per_magnetic_atom": 49}]}, "structure": {"cell": {"a": 3.716, "c": 12.585}, "sites": [["La", "4e", 0, 0, 0.3623], ["Cu", "2a", 0, 0, 0]], "relaxed_in": "r²SCAN", "starting_structure": "a calculated one from the Alexandria database"}, "ground_state": {"method": "r²SCAN", "program": "dft", "energy_above_hull_meV_per_atom": 35}, "notes_on_the_results": {"notes": ["By their coarse meshes of k-points, the list's energies can be several meV off.", "The polarisation is averaged over about 0.1 eV, and is negative since it favours the minority spin.", "The crystal's relaxation began in space group C2/m with 6 atoms in the primitive cell, and ended within 0.03 Å of the higher symmetry of space group I4/mmm.", "The crystal lies 35 meV per atom above another structure of this formula, one built by analogy with a form of La₂Au, in space group Pnma.", "This is the lowest state found from 14 collinear starts. The list's distances and energies, per La, are from rougher runs with fewer k-points, on the structure relaxed from parallel spins. With the two compared states relaxed and with the full k-points, the best other state lies 24 meV per La higher.", "The best other state, which lay at +49 meV per La in the rougher runs, has relaxed into a structure that differs from the ground state's by a strain of up to 1.1% and shifts of up to 0.16 Å. A start with parallel spins that is relaxed from there reaches no clearly lower form."]}}